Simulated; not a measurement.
{"formula": "Ti3GeC2", "space_group": "P6_3/mmc", "property": "the optical frequencies, with the atoms that move in each", "method": {"name": "lattice dynamics at Γ, starting from the crystal as relaxed in vdW-DF2", "program": "VASP 6.6.1", "run_in": "vdW-DF2", "as_run": ["VASP calculated the vibrations at Γ from displacements in vdW-DF2, for the relaxed crystal."], "in_general": "The harmonic frequencies at the zone centre of the primitive cell are calculated in the ground state's own method and magnetic order, for a metal or an insulator. They leave out the longitudinal shift, anharmonicity and the rest of the zone, so they can't show that a crystal is stable. Against 15 or more crystals' measurements, r²SCAN's and HSE06's highest frequency was typically 2 or 3% off, more if soft. Our DFT code gives the force constants, or VASP the forces on displaced atoms, from which our own scripts take them. The scripts impose the crystal's symmetry and the acoustic sum rule, and find the modes."}, "notes": ["VASP calculated the vibrations at Γ from displacements in vdW-DF2, for the relaxed crystal."], "values": {"lowest_optical_vibration_at_Γ_in_cm⁻¹": 71, "highest_vibration_at_Γ_without_the_longitudinal_shift_in_cm⁻¹": 612}, "structure": {"cell": {"a": 3.163, "c": 18.157}, "sites": [["Ti", "2a", 0, 0, 0], ["Ti", "4f", "1/3", "2/3", 0.1318], ["Ge", "2b", 0, 0, 0.25], ["C", "4f", "1/3", "2/3", 0.5721]], "relaxed_in": "vdW-DF2", "starting_structure": "a calculated one from the Materials Project"}, "notes_on_the_results": {"notes": ["Optical vibrations at Γ in cm⁻¹, each with the element that has the largest share of its kinetic energy: 71 (×2, 87% Ti), 78 (×2, 91% Ge), 105 (×2, 69% Ge), 120 (87% Ti), 144 (76% Ge), 160 (×2, 85% Ti), 160 (×2, 93% Ti), 217 (66% Ge), 240 (×2, 100% Ti), 242 (×2, 100% Ti), 247 (95% Ti), 271 (74% Ti), 356 (95% Ti), 363 (90% Ti), 503 (82% C), 506 (82% C), 553 (×2, 86% C), 553 (×2, 86% C), 558 (×2, 93% C), 559 (×2, 93% C), 604 (95% C), 612 (95% C).", "Each element's frequency in cm⁻¹, if one of its atoms moved in every primitive cell, all in step, with the other atoms held, as a root mean square over sites and directions: Ti 248, Ge 130 and C 530. That leaves out the forces between an atom and its own copies, the nearest 3.2 Å away, so an atom that moved alone could be far faster. The root mean square of all the frequencies at Γ, with the three acoustic ones as zero, is 357 cm⁻¹."]}, "run_times": {"this_calculation": ["VASP, vdW-DF2 forces in one displaced cell for Γ phonons, 7 runs (12 atoms, 768 k-points): 3.5 to 12 min each on 16 vCPUs (AMD EPYC), summing to 56 min."]}}